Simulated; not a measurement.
{"formula": "MoRu6Al5", "space_group": "Immm", "property": "surface energy and work function", "of": {"face": "(0 1 1)", "termination": "half a plane of Al, with Ru at 0.45 Å, Al at 0.91 Å, Ru at 1.34 Å, Al at 1.82 Å, Ru at 2.26 Å and Mo at 2.72 Å beneath it as cut"}, "method": {"name": "r²SCAN on a slab", "program": "dft", "known_error": "In our r²SCAN tests, work functions were 0.2 eV too low on average and up to 0.7 (37 faces of 16 crystals), and five elements' mean surface energies within 21% of measurement; compounds' are untested."}, "notes": ["The surface stress is rough: in our test on one face of a metal, it went from 0.8 to 1.9 N/m with the mesh and the thickness.", "The cut leaves half of one plane on each side, and a face that ends in a whole plane can have very different values.", "The cut breaks 40.2 Ru–Al (2.59 to 2.60 Å), 16.7 Ru–Ru (2.97 to 3.00 Å), 13.4 Al–Al (3.00 to 3.01 Å) and 3.3 Mo–Al (3.00 Å) bonds per nm², for the two new faces together.", "The slab is bare and stoichiometric. A learned potential (PET-OMat) chose its cut and starting positions, from which r²SCAN relaxed it. A reconstruction may have been missed, and no other thickness was tried."], "values": {"surface_energy_J_per_m2": 2.84, "work_function_eV": 4.08, "tensile_surface_stress_averaged_over_directions_N_per_m": 1.5, "outer_atoms_move_out_from_slab_middle_A": {"Al": -0.12}}, "structure": {"cell": {"a": 4.251, "b": 6.004, "c": 12.714}, "sites": [["Mo", "2a", 0, 0, 0], ["Ru", "4h", 0, 0.2471, 0.5], ["Ru", "8l", 0, 0.2511, 0.1667], ["Al", "2d", 0.5, 0, 0.5], ["Al", "4i", 0, 0, 0.3321], ["Al", "4j", 0.5, 0, 0.1656]], "relaxed_in": "r²SCAN", "starting_structure": "a calculated one from the Alexandria database", "slab": {"atoms": 48, "thickness_A": 10.9, "surface_cell": {"a": 4.25, "b": 14.06, "gamma": 90.0}}}, "ground_state": {"method": "r²SCAN", "program": "dft", "energy_above_hull_meV_per_atom": 0, "magnetic_order": "none"}, "notes_on_the_results": {"notes": ["Another cut of this face gives 2.84 J/m², as the mean of its two sides."]}, "run_times": {"this_property": ["The learned potential PET-OMat, first guess at the structure, which DFT may not use (12 atoms): 14 s on 4 vCPUs (Intel Xeon).", "The learned potential PET-OMat, screening and relaxations of candidate slabs, 3 runs (at most 112 atoms): from 21 s (1 face) to 3.4 min (15 faces) on 16 vCPUs, summing to 4.4 min.", "r²SCAN relaxation in a fixed cell, 5 runs (cell with vacuum): from 26 s (24 atoms, 54 k-points, 4 steps) to 98 s (48 atoms, 27 k-points, 6 steps) on 16 vCPUs, summing to 5.8 min.", "r²SCAN single point, 10 runs: from 10 s (24 atoms, 117 k-points, cell with vacuum) to 3.1 min (48 atoms, 56 k-points, cell with vacuum) on 16 vCPUs, summing to 10 min.", "Together these used 5.5 vCPU-hours.", "These runs were for 5 cuts of its faces together."]}}